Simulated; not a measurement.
{"formula": "BaSiO3", "space_group": "C2/c", "property": "spin–orbit splittings at the band edges", "method": {"name": "r²SCAN with spin–orbit coupling", "program": "dft", "known_error": "In our tests on 11 semiconductors with no atom heavier than tellurium, r²SCAN's split-off energies were typically 5% under the measured ones (in Carrier and Wei, arXiv:cond-mat/0403409), while its gaps are usually too narrow, and its spin splittings have had only one test against measurement (Sakano et al., arXiv:1205.3005)."}, "notes": ["The bands, and so the gap, were made self-consistent with spin–orbit coupling, with no atom moved.", "The crystal has an inversion, which with time reversal keeps every level twofold, so no band's spins are split.", "Coordinates of k are in the reciprocal axes of the conventional cell.", "The remaining notes are on the crystal's structure and ground state.", "The gap in r²SCAN is typically 20 to 30% too narrow, by our tests."], "values": {"r²SCAN_gap_without_the_coupling_eV": 5.2, "r²SCAN_gap_with_the_coupling_eV": 5.2, "valence_top_at": "zone-boundary point k = (0, 1, 0)", "conduction_bottom_at": "Γ", "valence_spin_splitting_meV": 0, "valence_spin_splitting_coefficient_α_eV_Å": 0, "conduction_spin_splitting_meV": 0, "conduction_spin_splitting_coefficient_α_eV_Å": 0}, "structure": {"cell": {"a": 7.499, "b": 13.004, "c": 21.064, "beta": 90.51}, "sites": [["Ba", "4a", 0, 0, 0], ["Ba", "4e", 0, 0.0074, 0.25], ["Ba", "4e", 0, 0.3308, 0.25], ["Ba", "4e", 0, 0.6567, 0.25], ["Ba", "8f", 0.0136, 0.3371, 0.5004], ["Si", "8f", 0.0734, 0.1682, 0.6267], ["Si", "8f", 0.2139, 0.2122, 0.1233], ["Si", "8f", 0.2143, 0.4511, 0.125], ["O", "8f", 0.0646, 0.0666, 0.874], ["O", "8f", 0.0646, 0.2697, 0.8749], ["O", "8f", 0.1304, 0.3319, 0.124], ["O", "8f", 0.1618, 0.1607, 0.1896], ["O", "8f", 0.1631, 0.1619, 0.0565], ["O", "8f", 0.1621, 0.4981, 0.6912], ["O", "8f", 0.1639, 0.4967, 0.5586], ["O", "8f", 0.1761, 0.1673, 0.5605], ["O", "8f", 0.175, 0.1689, 0.6936]], "relaxed_in": "r²SCAN", "starting_structure": "a calculated one from the Alexandria database"}, "ground_state": {"method": "r²SCAN", "program": "dft", "energy_above_hull_meV_per_atom": 0, "magnetic_order": "none"}, "notes_on_the_results": {"notes": ["Without the coupling, neither edge is a threefold level that lies clear of the other bands, so no split-off energy is given."]}, "run_times": {"this_property": ["r²SCAN+SOC single point with band energies (60 atoms, 9 k-points, with a search for the band edges over many further k-points): 85 s on 16 vCPUs (AMD EPYC)."]}}